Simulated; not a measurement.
{"formula": "CdZn3Te4", "space_group": "P-43m", "property": "second-order optical susceptibility", "method": {"name": "r²SCAN perturbation theory to third order, for the electrons at low frequency with the ions held, on the structure from r²SCAN+rVV10", "program": "The DFT code, with our own scripts for the figures over directions", "known_error": "In our tests on 17 crystals with gaps over 1.5 eV in r²SCAN, a main entry was typically 15% from the one measured with infrared light and at worst 3 times it, in NaNO₂, and small entries were far rougher."}, "notes": ["The response has local fields but no excitons, and keeps r²SCAN's own gap, which is about 1.6 eV on its k-mesh, though a mesh can miss the band edges.", "d is half of χ⁽²⁾, in Voigt's notation with x, y and z along a, b and c. Symmetry, and Kleinman's at low frequency, gives the entries that aren't listed, and all change sign in the inverted crystal.", "A powder's d is Kurtz and Perry's root mean square over orientations, which ignores phase matching. The largest d is a size, without its sign.", "A direction in square brackets is a lattice vector's.", "The values leave out spin–orbit coupling.", "The remaining notes are on the crystal's structure and ground state.", "The gap in r²SCAN+rVV10 is typically 20 to 30% too narrow, by our tests.", "With spin–orbit coupling a gap in r²SCAN+rVV10 is usually too narrow, so it needn't be nearer the real one than the gap without."], "structure": {"cell": {"a": 6.192}, "sites": [["Cd", "1a", 0, 0, 0], ["Zn", "3c", 0, 0.5, 0.5], ["Te", "4e", 0.2598, 0.2598, 0.2598]], "relaxed_in": "r²SCAN+rVV10", "starting_structure": "an ordered model of a disordered alloy, made by putting other elements into a structure from the Materials Project or the Crystallography Open Database and relaxing it with the learned potential PET-OMat"}, "values": {"powder_d_pm_per_V": 48.2, "largest_d_with_pump_and_harmonic_polarised_alike_pm_per_V": 65.8, "light_polarised_for_that_d": "along [111]", "d_pm_per_V": {"d14": 57.0}, "refractive_index": 2.789, "miller_ratio_pm_per_V": 0.155}, "ground_state": {"method": "r²SCAN+rVV10", "program": "dft", "energy_above_hull_meV_per_atom": 11, "magnetic_order": "none"}, "notes_on_the_results": {"notes": ["Miller's ratio is the powder's d over the cube of the mean linear susceptibility. The run bounds its own numerical error at 0.01 pm/V in an entry of d."]}, "run_times": {"this_property": ["r²SCAN DFPT Raman tensors and χ⁽²⁾ with their ground state (8 atoms, 4×4×4 k-mesh, 8×8×8 k-mesh for the density and further k-points of its own for the field's response): 5.0 min on 16 vCPUs (AMD EPYC)."]}}